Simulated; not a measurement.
{"formula": "CsRhTeO6", "space_group": "P312", "property": "band gap", "method": {"name": "HSE06, without phonons or spin–orbit coupling", "program": "dft", "known_error": "In our one test on a magnet of a 4d or 5d metal HSE06's gap was about 2 eV wider than the measured one, and in 44 magnetic insulators of 3d metals it missed by 0.7 eV on average."}, "notes": ["Whether the gap is direct is judged in the zone of the magnetic cell, which is twice as large as the crystal's primitive cell and folds its bands.", "Spin–orbit coupling, which is left out, may change this gap.", "The remaining notes are on the crystal's structure and ground state.", "The magnetic orders were compared without spin–orbit coupling, which is strong on Rh, and can change which is lowest.", "r²SCAN can choose the wrong magnetic order, or give one to a crystal that really has none."], "caution": "Some of these results are doubtful; see the notes after them.", "values": {"band_gap_eV": 1.78, "gap_type": "indirect", "least_direct_gap_eV": 1.87, "band_gap_with_spin_orbit_eV": null}, "structure": {"cell": {"a": 5.208, "c": 6.8}, "sites": [["Cs", "1a", 0, 0, 0], ["Rh", "1d", "1/3", "2/3", 0.5], ["Te", "1f", "2/3", "1/3", 0.5], ["O", "6l", 0.3912, 0.0018, 0.6626]], "relaxed_in": "r²SCAN", "starting_structure": "a calculated one from the Alexandria database"}, "ground_state": {"method": "r²SCAN", "program": "dft", "energy_above_hull_meV_per_atom": 28, "band_gap_eV": 0.52, "band_gap_with_spin_orbit_eV": 0.49, "magnetic_order": "antiferromagnetic"}, "notes_on_the_results": {"notes": ["HSE06 can hold up moments and open a false gap in a compound of a 4d or 5d metal that is really a metal, as many ruthenates and molybdates are.", "HSE06 with spin–orbit coupling isn't set up here for magnets. The change that the coupling makes in r²SCAN would leave a gap of 1.76 eV, but what it does to this partly filled shell there needn't hold in HSE06."]}, "run_times": {"this_property": ["HSE06 single point with band energies (18 atoms, 24 k-points, bands at 5 k-points, spin-polarised): 73 s on 16 vCPUs (Intel Xeon)."]}}